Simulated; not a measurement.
{"formula": "Rb2AuBr", "space_group": "Cmcm", "property": "relaxed structure and formation energy", "method": {"name": "r²SCAN+rVV10", "program": "our DFT code"}, "notes": ["A learned potential took the relaxation's first steps, and DFT finished it. No distortion of lower symmetry was looked for, except any that an order of spins or orbitals brings, so the crystal may be unstable against one.", "The values with spin–orbit coupling rest on a further run, with no atom moved. All the others leave it out. In our tests on six compounds, our DFT code and VASP differed by 0.01 eV per atom on average in the coupling's effect on the formation energy.", "The hull is built from a list of measured and predicted phases of these elements, in the same method. Most of those were relaxed by a learned potential and then loosely by DFT, which in a few left the potential's cell as it was.", "In our tests the cohesive energies of 22 transition metals missed by 0.4 eV per atom on average, and a compound carries its elements' errors in proportion.", "A label such as Rb1 counts that element's sites, in the structure's order.", "The formation energy is relative to bcc Rb, fcc Au and solid Br₂.", "Our list of phases has no other structure of this formula, so none was compared."], "caution": "Some of these results are doubtful; see the notes after them.", "values": {"formation_energy_eV_per_atom": -1.104, "energy_above_hull_meV_per_atom": 18, "cohesive_energy_eV_per_atom": 2.84, "band_gap_eV": 0.67, "gap_is_direct": true, "least_direct_gap_eV": 0.67, "density_g_per_cm3": 4.93, "volume_Å3_per_atom": 37.69, "magnetic_order": "none", "formation_energy_with_spin_orbit_eV_per_atom": -1.08, "band_gap_with_spin_orbit_eV": 0.69, "least_direct_gap_with_spin_orbit_eV": 0.69, "dimensions_of_bonding": 3, "is_polar": false, "nearest_neighbours_Å": {"Au–Au": 2.96, "Rb–Br": 3.32}, "neighbours": {"Rb1": "1 Br at 3.32 Å and 6 Au (2 at 3.46 and 4 at 3.49 Å)", "Rb2": "5 Br at 3.41 Å and 1 Au at 3.83 Å", "Au": "2 Au at 2.96 Å (109° apart) and 7 Rb (2 at 3.46, 4 at 3.49 and 1 at 3.83 Å)", "Br": "6 Rb (1 at 3.32 and 5 at 3.41 Å) [BrRb₆ octahedron, angles 86 to 94°]"}, "lowest_mixture_of_other_formulas": [{"formula": "RbAu", "space_group": "Cmcm", "share_of_atoms": 0.5, "formation_energy_eV_per_atom": -0.26, "structure_is_from": "Alexandria"}, {"formula": "RbBr", "space_group": "Pm-3m", "share_of_atoms": 0.5, "formation_energy_eV_per_atom": -1.985, "structure_is_from": "the Materials Project"}], "energy_above_that_mixture_meV_per_atom": 18}, "structure": {"cell": {"a": 4.798, "b": 26.114, "c": 4.812}, "sites": [["Rb", "4c", 0, 0.0625, 0.25], ["Rb", "4c", 0, 0.3204, 0.25], ["Au", "4c", 0, 0.4671, 0.25], ["Br", "4c", 0, 0.1896, 0.25]], "relaxed_in": "r²SCAN+rVV10", "before_relaxation": {"source": "a calculated one from the Alexandria database", "space_group": "Cmcm", "cell": {"a": 4.887, "b": 26.898, "c": 4.976}, "sites": [["Rb", "4c", 0, 0.0623, 0.25], ["Rb", "4c", 0, 0.3186, 0.25], ["Au", "4c", 0, 0.4658, 0.25], ["Br", "4c", 0, 0.1885, 0.25]]}}, "notes_on_the_results": {"notes": ["With a gap as narrow as this crystal's, r²SCAN+rVV10 can put the wrong valley lowest, as it does in Ge.", "The RbAu in the mixture lies 20 meV per atom below a measured form, which is in space group Pm-3m (COD 1517938).", "The RbBr in the mixture lies 3 meV per atom below its usual form, which is in space group Fm-3m (COD 9009737).", "The relaxed crystal is itself among the listed phases, one from Alexandria.", "No moments survive from a start with parallel spins.", "The band gap is direct, at the zone-boundary point k = (0.5, 0.5, 0). Here k is in the reciprocal axes of the conventional cell.", "In our tests on compounds of Rh, Ir, Pd, Pt or Au with oxygen or a halogen, so narrow a gap in r²SCAN+rVV10 was typically 45 to 65% narrower than HSE06's, which may itself be too wide."], "on_the_method": {"known_error": "On compounds with a large volume per atom in our tests, it missed measured formation enthalpies by 0.06 eV per atom and volumes by 1.7% on average. Its competing phases and elements may have used any of our builds. Put on one zero, their energies agreed within 0.13 meV per atom in nine of ten, but about one magnetic run in fifty ended in another state."}}, "run_times": {"relaxation_and_ground_state": ["The learned potential PET-MAD, first guess at the structure, which DFT may not use (8 atoms): 10 s on 4 vCPUs (AMD EPYC).", "Our DFT code, r²SCAN+rVV10 single point, 3 runs (8 atoms): from 6 s (48 k-points) to 22 s (160 k-points) on 4 vCPUs, summing to 37 s.", "Our DFT code, r²SCAN+rVV10 relaxation, 2 runs (8 atoms): 5 s (160 k-points, 2 steps) and 8 s (60 k-points, 6 steps) on 16 vCPUs (AMD EPYC).", "Our DFT code, r²SCAN+rVV10 single point with band energies (8 atoms, 80 k-points, bands at 99 k-points): 7 s on 16 vCPUs (Intel Xeon).", "Our DFT code, r²SCAN+rVV10 single point with band energies (8 atoms, 80 k-points, bands at 8 k-points): 6 s on 4 vCPUs (AMD EPYC).", "Our DFT code, r²SCAN+rVV10+SOC single point with band energies (8 atoms, 48 k-points, bands at 12 k-points): 6 s on 16 vCPUs (AMD EPYC).", "Together these used 10 vCPU-minutes."]}}